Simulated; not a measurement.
{"formula": "Ni4CuAl", "space_group": "P-1", "property": "magnetic ground state among collinear orders", "method": {"name": "r²SCAN", "program": "dft", "known_error": "On metals of V to Ni other than oxides and halides in our tests, it told rightly whether a magnet has a net moment or is an antiferromagnet in 82 of 96, made strong magnets' net moments 14% too large on average, and gave moments to 13 of 22 that have no magnetic order. Its competing phases and elements may have used any of our builds. Put on one zero, their energies agreed within 0.13 meV per atom in nine of ten, but about one magnetic run in fifty ended in another state."}, "notes": ["The moments are spins alone, and a site's is that within a sphere whose radius is about 0.4 of its atom's shortest bond.", "A label such as Ni1 counts that element's sites, in the structure's order.", "Moments that are too large can reverse the polarisation's sign, as they do in iron.", "In our tests r²SCAN made most magnetic metals' net moments too large, a few by over half. A weak moment can be several times too large, and even a large one may not be real."], "caution": "Some of these results are doubtful; see the notes after them.", "values": {"magnetic_order": "ferromagnetic", "kind_of_order_is_decided_in_this_method": false, "net_moment_μB_per_formula_unit": 1.09, "magnetisation_T": 0.19, "site_moments_μB": {"Ni1": 0.38, "Ni2": 0.18, "Ni3": 0.37, "Ni4": 0.32}, "spin_polarisation_at_fermi_level_percent": -38, "list_of_orders": [{"order": "parallel spins", "energy_meV_per_magnetic_atom": 0}, {"order": "spins opposed in none of the Ni1–Ni1 pairs at 2.44 Å, none of the Ni3–Ni3 pairs at 2.45 Å, none at 2.56 Å and half of the Ni4–Ni4 pairs at 4.28 Å (0.3 μB on only 3/4 of the Ni)", "energy_meV_per_magnetic_atom": 3.0}, {"order": "spins opposed in all of the Ni1–Ni1 pairs at 2.44 Å, none of the Ni3–Ni3 pairs at 2.45 Å, none at 2.56 Å and none of the Ni4–Ni4 pairs at 4.28 Å (0.3 μB on only 3/4 of the Ni)", "energy_meV_per_magnetic_atom": 3.2}]}, "structure": {"cell": {"a": 4.307, "b": 5.57, "c": 6.147, "alpha": 111.25, "beta": 90.96, "gamma": 104.56}, "sites": [["Ni", "2i", 0.044, 0.383, 0.2981], ["Ni", "2i", 0.134, 0.1185, 0.8766], ["Ni", "2i", 0.2001, 0.8715, 0.457], ["Ni", "2i", 0.3712, 0.3691, 0.6294], ["Cu", "2i", 0.2864, 0.6234, 0.0418], ["Al", "2i", 0.4541, 0.1361, 0.2268]], "relaxed_in": "r²SCAN", "starting_structure": "a calculated one from the Alexandria database"}, "ground_state": {"method": "r²SCAN", "program": "dft", "energy_above_hull_meV_per_atom": 82}, "notes_on_the_results": {"notes": ["By their coarse meshes of k-points, the list's energies can be several meV off.", "The polarisation is averaged over about 0.1 eV, and is negative since it favours the minority spin.", "The magnetic order is undecided, since the lowest states are too close to rank with confidence. One of them has opposed spins and no net moment, and the values are for another. DFT often gives a metal weak moments that the real one lacks, so this one's may not be real.", "This is the lowest state found from 46 collinear starts. The list's distances and energies, per magnetic atom, are from rougher runs with fewer k-points, on the structure relaxed from parallel spins. With the two compared states relaxed and with the full k-points, the best other state lies 3.1 meV per magnetic atom higher. The list leaves out further states, from +3.2 up. The atoms that count as magnetic here are 3/4 of the Ni."]}}